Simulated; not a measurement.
{"title": "HF replacing NH₂ on (*O)₃Si(NH₂), with H₂O as the proton's relay, on α-cristobalite SiO₂(101) with 4.9 single silanols per nm²", "sort": "exchange of an end group", "process": "chemical etching, by neutral molecules or atoms in a vacuum, with no ions, light or solvent", "equation": "(*O)₃Si(NH₂) + HF(g) + H₂O(g) → (*O)₃SiF + H₂O(g) + NH₃(g)", "notation": "A star marks an atom that is bound to the rest of the solid, a dot a dangling bond, and (g) one molecule or atom in the gas.", "surface": "α-cristobalite SiO₂(101) with 4.9 single silanols per nm². On the reacting Si atom, NH₂ took the place of OH.", "molecules": ["HF, hydrogen fluoride", "H₂O, water"], "series": [{"series": "A molecule breaks one of a surface atom's bonds (the etchant: HF; the surface: α-cristobalite SiO₂(101) with 4.9 single silanols per nm²; the site: 1; the bond: to NH₂; the atom's end groups: (NH₂); the atom's bonds to the solid: 3)", "what_changes": "the proton's relay", "here": "H₂O"}, {"series": "A molecule breaks one of a surface atom's bonds (the etchant: HF; the proton's relay: H₂O; the surface: α-cristobalite SiO₂(101) with 4.9 single silanols per nm²; the site: 1; the atom's bonds to the solid: 3; the kind of bond: an end group's)", "what_changes": "the atom's end groups", "here": "(NH₂), bond to NH₂"}, {"series": "A molecule breaks one of a surface atom's bonds (the etchant: HF; the proton's relay: H₂O; the atom's end groups: (NH₂); the atom's bonds to the solid: 3; the kind of bond: an end group's)", "what_changes": "the surface and its site", "here": "α-cristobalite SiO₂(101) with 4.9 single silanols per nm²; site 1; (*O)₃Si(NH₂); bond to NH₂"}], "method": {"slab": "The slab was cut from the bulk crystal, with two sheets of tetrahedra. Its lowest layers are held at the bulk's places, and their cut bonds are capped with H. Its top was annealed with the learned potential PET-MAD-S 1.6, and r²SCAN+rVV10 then chose among several forms. For this record DFT relaxed all but the 40 held atoms of the slab's 113 (Si₃₂NH₁₇O₆₃), in a periodic cell of 12.86 by 12.86 Å at 99° (1.63 nm²) that is 25 Å high. The cell's sides and the held atoms' places were set beforehand, with our DFT code, another plane-wave PAW code.", "dft": "Plane-wave PAW DFT in VASP 6.6.1, with a cutoff of 500 eV, the Γ point alone, Gaussian smearing of 0.01 eV and a dipole correction. Each gas is one molecule in a box, at the same cutoff. The PAW datasets are VASP's F_GW_new, H_GW, N_GW_new, O_GW_new and Si, whose projectors are applied in real space on slabs. Structures were converged on r²SCAN+rVV10's own forces, to 0.03 eV/Å unless a doubt says otherwise, by our optimiser, in which a learned potential only chooses the next point. Each energy is then a single point from a fresh start, with its total moment held at a whole number. Where a closed shell on a slab had orbitals that polarise easily, or a narrow gap, a start with opposed moments was tried too, and a triplet if that won, if the gap was narrow or, in r²SCAN+rVV10, if one atom had filled and empty levels close together. A molecule with a small gap was tried at other total moments. Other methods began from r²SCAN+rVV10's moments, and on a slab kept an open shell's total. The lowest state is given, and that search can miss a lower one. The values in HSE06-D3(BJ), rev-vdW-DF2 and RPBE are such single points on r²SCAN+rVV10's structures, and not those methods' own minima or saddles. RPBE has no dispersion term, so can put a state that dispersion binds, as it does a large adsorbed molecule, far too high. Short launches in RPBE start each run, seed its spins, and print the charges of r²SCAN+rVV10's orbitals, which they then hold still. Their energies and forces, of which VASP can warn, aren't used. HSE06's exact exchange is on VASP's coarser grid (PRECFOCK = Fast), which by an estimate puts about 1% of such cases off by 0.02 to 0.05 eV, or over 10% of a small value.", "search": "Paths were searched with the potential PET-MAD (PET-MAD-S 1.6, learned from r²SCAN without spin), with D3(BJ) added. From 1 choice of reacting atoms it relaxed 179 poses with the bonds half made, tried to climb from 26 of them to saddles, and drove the bonds from 16 other starts, and found 33 paths, repeats included. 8 of the lowest paths were then tried in DFT. The record gives one that runs downhill from the gas if there is one, and otherwise the lowest, preferring those without side reactions. Each saddle has a negative curvature in DFT, and was followed down on both sides. A lower path, or another reaction altogether, may exist. Any barrier between the gas and the path's start wasn't searched for in DFT. Beside those counts, a second search from 40 new starts, with another learned potential, offered DFT two further paths. The lowest product was also sought by a second search, from new starts. Adsorbed forms were then sought again, by 353 relaxations on PET-MAD, this time also keeping those in which a proton passes to a base. Some began on the nearby NH₂ groups, which was only tried for hydrogen halides. DFT relaxed 5 of the new forms, which gave the adsorbed complex.", "clusters": "A value “on a cluster” is the slab's in HSE06-D3(BJ), plus the named method's less HSE06-D3(BJ)'s on H8FNO4Si, which is cut from each structure around the reacting atoms, with H on its 3 cut bonds. A gas is its own cluster. Those runs are PySCF's, all-electron and scalar-relativistic (X2C), with density fitting and no counterpoise correction. The functionals are in x2c-TZVPPall with added diffuse functions, and the VV10 and rVV10 terms are evaluated on densities that were converged without them. CCSD(T) is on restricted Hartree–Fock orbitals in x2c-TZVPPall, with a frozen core, and without the empty natural orbitals that MP2 and HSE06 hardly fill. MP2 adds those orbitals and the step to x2c-QZVPPall with diffuse functions, without extrapolating. Whatever the cluster leaves out, such as most of a molecule's binding by dispersion, stays the hybrid's. As a test of the cut, the change from r²SCAN+rVV10 to HSE06-D3(BJ) in the barrier differs by 0.03 eV between cluster and slab, or 4% of that value. In six steps of deposition, ωB97M-V's values on a cluster lay a mean 0.07 eV (6%) from its values on the whole slab in our DFT code, mostly binding more, and 0.19 eV (25%) for one adsorption.", "zero_point_terms": "They are harmonic, from the vibrations of 12 atoms at and around the reacting bonds, with all the others held. DFT's are from central differences of 0.03 Å, which soften the turning of an X–H, so that a free H₂'s or HF's reads up to about 200i cm⁻¹. "}, "known_errors": ["Where 17 saddles from the same search were set against experiments, mostly for small molecules on silicon and metals, r²SCAN+rVV10's energy from the gas was off by 0.38 eV on average (70% of their mean size), and too low in 16. Against seven measured activation energies of eliminations from silanes, halodisilanes and germanes in the gas, r²SCAN+rVV10 with zero-point terms was off by 0.18 eV on average (8%), and missed our mark on the changes between like reactions (0.28 eV off, or about 100% of their mean size). On those molecules ωB97M-V (7%) and CCSD(T) (5%) met our marks. The highest step of one atom's removal didn't predict the measured activation energies of eight whole etches of Si and SiO₂, and missed our mark. Three of those, all by halogens or their atoms, had a stage for which no path to a stable product was found, and the other five were off by 0.8 eV on average (about 80%). These checks, and any counts of repeated searches, are from calculations in our DFT code, another code. The quickest 26 of 28 steps that were searched afresh in both codes had the same sort of outcome, though in one a search found only a part of the path. Their r²SCAN+rVV10 barriers and other energies differed by a mean 0.018 eV (under 2%), and by at most 0.05 eV but for two reaction energies (0.13 and 0.28 eV), whose searches probably found different products. The other 2 weren't compared.", "In a random 44 steps with a whole barrier, a harder search from another seed moved that by a mean 0.04 eV (3%), and lowered no highest saddle by over 0.05 eV, but in two it found only a barrier 0.3 or 0.5 eV (5 or 48%) higher. Of eight with a partial or stray path, it lowered one by 1.05 eV (75% of those barriers' mean). Of 11 with no barrier, it gave a saddle in one. ", "Energies are electronic ones, extrapolated to no smearing, with no zero-point, thermal or entropy terms and no spin–orbit coupling. They hold for this slab and coverage, and the slab's size wasn't varied for this case.", "A lower adsorbed form may still lie nearby. "], "doubts": ["Some of these results are doubtful; see the notes after them."], "reacting_bonds": {"mechanism_searched": "The reacting Si atom gains F, and the N atom from which it parts gains H. The proton goes by way of H₂O, which takes it and gives up one of its own.", "site_and_mechanism": "by a relay", "bonds_to_form": ["Si81–F114", "O116–H115", "N111–H117"], "bonds_to_break": ["F114–H115", "O116–H117", "Si81–N111"]}, "outcome": "Three saddles were found on the path. The step's largest rise is from the path's end to the products apart.", "values": [{"quantity": "barrier", "definition": "The energy of saddle 2 less that of the adsorbed complex. It's the path's largest rise from a minimum to a later saddle. The path itself starts 0.56 eV above the latter, and no barrier between those two was calculated.", "eV": {"r²SCAN+rVV10": 0.75, "CCSD(T) on a cluster": 0.88, "HSE06-D3(BJ)": 0.87, "rev-vdW-DF2": 0.72, "RPBE": 0.94, "ωB97M-V on a cluster": 0.81}, "agreement": "The slab's 3 methods with dispersion span 0.15 eV, or 20% of r²SCAN+rVV10's value.", "zero_point_term_to_add_eV": {"r²SCAN+rVV10": 0.04}}, {"quantity": "saddle's energy from the gas", "definition": "The energy of saddle 2 less that of the reactants apart. It's negative where the saddle lies below the gas's level.", "eV": {"r²SCAN+rVV10": -0.9, "CCSD(T) on a cluster": -0.53, "HSE06-D3(BJ)": -0.68, "rev-vdW-DF2": -0.81, "RPBE": -0.05, "ωB97M-V on a cluster": -0.66}, "agreement": "The slab's 3 methods with dispersion agree on the sign, and span 0.22 eV, or 24% of r²SCAN+rVV10's value. RPBE, without dispersion, has the same sign as r²SCAN+rVV10.", "zero_point_term_to_add_eV": {"r²SCAN+rVV10": 0.21}}, {"quantity": "reverse barrier", "definition": "The energy of saddle 2 less that of the path's end. It's the largest such rise on the way back from the path's end.", "eV": {"r²SCAN+rVV10": 1.02, "CCSD(T) on a cluster": 1.25, "HSE06-D3(BJ)": 1.11, "rev-vdW-DF2": 0.97, "RPBE": 1.48, "ωB97M-V on a cluster": 1.11}, "agreement": "The slab's 3 methods with dispersion span 0.14 eV, or 14% of r²SCAN+rVV10's value.", "zero_point_term_to_add_eV": {"r²SCAN+rVV10": -0.01}}, {"quantity": "largest rise", "definition": "Each method's own largest rise from one state to a later one, between the reactants and the products, among the states that it calculated. In r²SCAN+rVV10 it's from the path's end to the products apart.", "eV": {"r²SCAN+rVV10": 1.3, "CCSD(T) on a cluster": 1.17, "HSE06-D3(BJ)": 1.24, "rev-vdW-DF2": 1.26, "RPBE": 0.94, "ωB97M-V on a cluster": 1.19}, "agreement": "The slab's 3 methods with dispersion span 0.06 eV, or 5% of r²SCAN+rVV10's value.", "zero_point_term_to_add_eV": {"r²SCAN+rVV10": -0.18}}, {"quantity": "adsorption energy", "definition": "The energy of the adsorbed complex less that of the reactants apart. It's negative where the gas binds, and includes a proton's move to a base. Only places near the reacting sites were searched.", "eV": {"r²SCAN+rVV10": -1.65, "CCSD(T) on a cluster": -1.4, "HSE06-D3(BJ)": -1.55, "rev-vdW-DF2": -1.53, "RPBE": -0.99, "ωB97M-V on a cluster": -1.47}, "agreement": "The slab's 3 methods with dispersion agree on the sign, and span 0.12 eV, or 7% of r²SCAN+rVV10's value. RPBE, without dispersion, has the same sign as r²SCAN+rVV10.", "zero_point_term_to_add_eV": {"r²SCAN+rVV10": 0.17}}, {"quantity": "reaction energy", "definition": "The energy of the products apart less that of the reactants apart. It's negative where the step releases energy. The surface after was relaxed from this path's end, and may not be in its lowest form.", "eV": {"r²SCAN+rVV10": -0.62, "CCSD(T) on a cluster": -0.61, "HSE06-D3(BJ)": -0.54, "rev-vdW-DF2": -0.52, "RPBE": -0.76, "ωB97M-V on a cluster": -0.58}, "agreement": "The slab's 3 methods with dispersion agree on the sign, and span 0.10 eV, or 16% of r²SCAN+rVV10's value. RPBE, without dispersion, has the same sign as r²SCAN+rVV10.", "zero_point_term_to_add_eV": {"r²SCAN+rVV10": 0.03}}, {"quantity": "reaction energy to the lowest product found", "definition": "The same equation's energy, to the lowest product of a separate search over sites and conformers, which a learned potential proposed and DFT relaxed. No path to that product was calculated. This case's series take this value. Its route or site: by a relay. In it Si81 is bonded to F114, O85, O57 and O78; F114 is bonded to Si81.", "eV": {"r²SCAN+rVV10": -0.73, "HSE06-D3(BJ)": -0.64, "rev-vdW-DF2": -0.63, "RPBE": -0.84}, "agreement": "The slab's 3 methods with dispersion agree on the sign, and span 0.10 eV, or 14% of r²SCAN+rVV10's value. RPBE, without dispersion, has the same sign as r²SCAN+rVV10."}, {"quantity": "reaction energy before anything leaves", "definition": "The energy of the path's end less that of the reactants apart.", "eV": {"r²SCAN+rVV10": -1.93, "CCSD(T) on a cluster": -1.78, "HSE06-D3(BJ)": -1.79, "rev-vdW-DF2": -1.78, "RPBE": -1.53, "ωB97M-V on a cluster": -1.77}, "agreement": "The slab's 3 methods with dispersion agree on the sign, and span 0.15 eV, or 8% of r²SCAN+rVV10's value. RPBE, without dispersion, has the same sign as r²SCAN+rVV10.", "zero_point_term_to_add_eV": {"r²SCAN+rVV10": 0.22}}, {"quantity": "desorption energy of what leaves", "definition": "The energy of the products apart less that of the path's end. It includes the surface's relaxation afterwards, and no barrier to it was searched for.", "eV": {"r²SCAN+rVV10": 1.3, "CCSD(T) on a cluster": 1.17, "HSE06-D3(BJ)": 1.24, "rev-vdW-DF2": 1.26, "RPBE": 0.76, "ωB97M-V on a cluster": 1.19}, "agreement": "The slab's 3 methods with dispersion agree on the sign, and span 0.06 eV, or 5% of r²SCAN+rVV10's value. RPBE, without dispersion, has the same sign as r²SCAN+rVV10.", "zero_point_term_to_add_eV": {"r²SCAN+rVV10": -0.18}}], "rate_constants": {"about": "log₁₀ of rates in s⁻¹ over one saddle at one site, by harmonic transition-state theory. Each takes its method's energies, and r²SCAN+rVV10's quantum vibrations of the atoms that the zero-point terms cover, with those under 50 cm⁻¹ raised to that. The spread is that of the methods with dispersion. It isn't the whole error, since tunnelling, other paths, anharmonic motion and the other atoms' entropy are left out. None is given where a barrier is too low for the theory, or from a molecule that the method binds by under 3kT. They haven't been checked against measurements, and aren't rates of growth or etching.", "tables": [{"of": "From the adsorbed complex over saddle 2. The products lie above this saddle, so the whole step can be far slower.", "rates": [{"celsius": 25, "log10_per_second": {"r²SCAN+rVV10": -0.8, "CCSD(T) on a cluster": -3.0, "HSE06-D3(BJ)": -2.9, "rev-vdW-DF2": -0.3, "RPBE": -4.0, "ωB97M-V on a cluster": -1.9}, "spread_in_decades": 2.7}, {"celsius": 250, "log10_per_second": {"r²SCAN+rVV10": 4.8, "CCSD(T) on a cluster": 3.5, "HSE06-D3(BJ)": 3.6, "rev-vdW-DF2": 5.1, "RPBE": 3.0, "ωB97M-V on a cluster": 4.2}, "spread_in_decades": 1.6}, {"celsius": 600, "log10_per_second": {"r²SCAN+rVV10": 7.7, "CCSD(T) on a cluster": 7.0, "HSE06-D3(BJ)": 7.0, "rev-vdW-DF2": 7.9, "RPBE": 6.6, "ωB97M-V on a cluster": 7.4}, "spread_in_decades": 0.9}]}, {"of": "Backwards from the path's end over saddle 2. The molecule can desorb instead, so this doesn't rank gases by how readily they react.", "rates": [{"celsius": 25, "log10_per_second": {"r²SCAN+rVV10": -6.1, "CCSD(T) on a cluster": -9.9, "HSE06-D3(BJ)": -7.5, "rev-vdW-DF2": -5.2, "RPBE": -13.7, "ωB97M-V on a cluster": -7.6}, "spread_in_decades": 4.7}, {"celsius": 250, "log10_per_second": {"r²SCAN+rVV10": 1.0, "CCSD(T) on a cluster": -1.2, "HSE06-D3(BJ)": 0.1, "rev-vdW-DF2": 1.5, "RPBE": -3.4, "ωB97M-V on a cluster": 0.1}, "spread_in_decades": 2.7}, {"celsius": 600, "log10_per_second": {"r²SCAN+rVV10": 4.6, "CCSD(T) on a cluster": 3.3, "HSE06-D3(BJ)": 4.1, "rev-vdW-DF2": 4.9, "RPBE": 2.0, "ωB97M-V on a cluster": 4.1}, "spread_in_decades": 1.6}]}]}, "notes": ["In the adsorbed complex a proton is already shared or has passed to a base, and no other bond has changed. That is the lowest state found before the highest saddle.", "Where two minima follow each other on the path, the saddle between them wasn't located. They can differ in conformation or in bonding."], "states": {"about": "All of these are r²SCAN+rVV10's, unless a key names another method. An atom's number is its place in the cell, and a bonded neighbour is any atom within about 1.3 times the sum of the covalent radii, which at a saddle can be a mere contact. Energies count from the surface before the step, with any arriving gas far away. An imaginary wavenumber is from DFT's curvature along a direction that the optimiser's model gave, so its size is roughly a lower limit. Stiff vibrations are the harmonic ones above 1300 cm⁻¹, of the atoms around the reacting bonds alone. A slab's gap and edges are those of the whole thin slab at its k-points, surface states and underside included, so they aren't the material's own. Where a molecule has no bound empty level, its LUMO is a state of its box. The dipole is the whole cell's, and is positive where its positive end is on top. Bader's charges are from VASP's smooth valence density, in basins that critic2 found, and in tests lay up to 0.23 e from those of our DFT code (about 6% of Si's, and 10% of H's). ", "in_order": [{"state": "the surface before the step", "is": "a minimum", "lengths_Å": {"Si81–N111": 1.71}, "stiff_vibrations_per_cm": [1583, 3484, 3585], "bonded_neighbours_Å": {"Si81": "O85 1.62, O57 1.62, O78 1.63, N111 1.71", "N111": "H113 1.01, H112 1.02, Si81 1.71"}, "bader_charges_e": {"Si81": 3.21, "N111": -1.68}, "gap_eV": {"r²SCAN+rVV10": 6.04, "HSE06-D3(BJ)": 6.96}, "band_edges_from_the_vacuum_eV": {"r²SCAN+rVV10": {"highest_filled": -7.45, "lowest_empty": -1.41}, "HSE06-D3(BJ)": {"highest_filled": -8.25, "lowest_empty": -1.28}}, "dipole_e_Å": 0.07}, {"state": "the first arriving gas", "is": "a molecule of HF", "lengths_Å": {"F114–H115": 0.92}, "stiff_vibrations_per_cm": [4055], "bonded_neighbours_Å": {"F114": "H115 0.92", "H115": "F114 0.92"}, "bader_charges_e": {"F114": -0.77, "H115": 0.77}, "homo_lumo_gap_eV": {"r²SCAN+rVV10": 9.72, "HSE06-D3(BJ)": 10.73}}, {"state": "the second arriving gas", "is": "a molecule of H₂O", "lengths_Å": {"O116–H117": 0.96}, "stiff_vibrations_per_cm": [1629, 3778, 3882], "bonded_neighbours_Å": {"O116": "H117 0.96, H118 0.96", "H117": "O116 0.96"}, "bader_charges_e": {"O116": -1.25, "H117": 0.62}, "homo_lumo_gap_eV": {"r²SCAN+rVV10": 7.19, "HSE06-D3(BJ)": 7.95}}, {"state": "the adsorbed complex", "is": "a minimum off the path, the lowest that was found before the step's heavy atoms react, which may lie at another site", "energy_eV": -1.65, "lengths_Å": {"O116–H115": 0.99, "F114–H115": 4.06, "O116–H117": 7.38, "H117–N111": 1.02, "F114–H112": 1.1}, "bonded_neighbours_Å": {"N111": "H117 1.02, H113 1.02, H112 1.36, Si81 1.77", "H112": "F114 1.10, N111 1.36", "F114": "H112 1.10", "H115": "O116 0.99", "O116": "H118 0.96, H115 0.99", "H117": "N111 1.02"}, "bader_charges_e": {"N111": -1.62, "H112": 0.66, "F114": -0.79, "H115": 0.68, "O116": -1.32, "H117": 0.48, "sum over the atoms from the gas": -0.28}, "gap_eV": {"r²SCAN+rVV10": 6.51, "HSE06-D3(BJ)": 7.5}, "dipole_e_Å": 0.31, "other_bonds_since_the_reactants": "H112–F114 formed, and N111–H112 parted"}, {"state": "the path's start", "is": "a minimum", "energy_eV": -1.09, "lengths_Å": {"Si81–F114": 3.38, "O116–H115": 1.71, "N111–H117": 1.63, "F114–H115": 0.94, "O116–H117": 1.03, "Si81–N111": 1.74}}, {"state": "saddle 1", "is": "a saddle", "energy_eV": -0.95, "lengths_Å": {"Si81–F114": 3.08, "O116–H115": 1.52, "N111–H117": 1.16, "F114–H115": 0.98, "O116–H117": 1.41, "Si81–N111": 1.8}, "angles_deg": {"H115–F114–Si81": 84, "N111–Si81–F114": 65, "F114–H115–O116": 164, "H117–O116–H115": 79, "O116–H117–N111": 169, "Si81–N111–H117": 108}, "stiff_vibrations_per_cm": [1385, 1535, 1635, 1669, 2928, 3384, 3492, 3791], "bonded_neighbours_Å": {"Si81": "O85 1.60, O78 1.60, O57 1.61, N111 1.80", "N111": "H113 1.02, H112 1.02, H117 1.16, Si81 1.80", "F114": "H115 0.98", "H115": "F114 0.98", "O116": "H118 0.96", "H117": "N111 1.16"}, "bader_charges_e": {"Si81": 3.21, "N111": -1.58, "F114": -0.84, "H115": 0.77, "O116": -1.3, "H117": 0.57}, "gap_eV": {"r²SCAN+rVV10": 6.39, "HSE06-D3(BJ)": 7.42}, "dipole_e_Å": 0.11}, {"state": "intermediate 1", "is": "a minimum", "energy_eV": -0.95, "lengths_Å": {"Si81–F114": 3.0, "O116–H115": 1.48, "N111–H117": 1.11, "F114–H115": 0.99, "O116–H117": 1.54, "Si81–N111": 1.81}}, {"state": "saddle 2", "is": "a saddle", "energy_eV": -0.9, "lengths_Å": {"Si81–F114": 2.49, "O116–H115": 1.24, "N111–H117": 1.04, "F114–H115": 1.11, "O116–H117": 1.95, "Si81–N111": 1.84}, "angles_deg": {"H115–F114–Si81": 99, "N111–Si81–F114": 68, "F114–H115–O116": 169, "H117–O116–H115": 70, "O116–H117–N111": 152, "Si81–N111–H117": 108}, "bonded_neighbours_Å": {"Si81": "O85 1.60, O78 1.60, O57 1.63, N111 1.84", "N111": "H113 1.02, H112 1.03, H117 1.04, Si81 1.84", "F114": "H115 1.11", "H115": "F114 1.11, O116 1.24", "O116": "H118 0.96, H115 1.24", "H117": "N111 1.04"}, "bader_charges_e": {"Si81": 3.22, "N111": -1.53, "F114": -0.81, "H115": 0.7, "O116": -1.32, "H117": 0.55}, "gap_eV": {"r²SCAN+rVV10": 6.31, "HSE06-D3(BJ)": 7.32}, "dipole_e_Å": 0.15}, {"state": "intermediate 2", "is": "a minimum", "energy_eV": -1.46, "lengths_Å": {"Si81–F114": 1.73, "O116–H115": 0.99, "N111–H117": 1.04, "F114–H115": 1.61, "O116–H117": 2.92, "Si81–N111": 1.92}, "bonded_neighbours_Å": {"Si81": "O78 1.64, O85 1.64, O57 1.71, F114 1.73, N111 1.92", "N111": "H113 1.02, H112 1.03, H117 1.04, Si81 1.92", "F114": "Si81 1.73", "H115": "O116 0.99", "O116": "H118 0.96, H115 0.99", "H117": "N111 1.04"}, "bader_charges_e": {"Si81": 3.25, "N111": -1.5, "F114": -0.85, "H115": 0.71, "O116": -1.35, "H117": 0.53}, "gap_eV": {"r²SCAN+rVV10": 6.26, "HSE06-D3(BJ)": 7.19}, "dipole_e_Å": 0.52}, {"state": "intermediate 3", "is": "a minimum", "energy_eV": -1.42, "lengths_Å": {"Si81–F114": 1.69, "O116–H115": 0.98, "N111–H117": 1.02, "F114–H115": 1.7, "O116–H117": 3.04, "Si81–N111": 1.96}}, {"state": "saddle 3", "is": "a saddle", "energy_eV": -1.08, "lengths_Å": {"Si81–F114": 1.61, "O116–H115": 0.97, "N111–H117": 1.02, "F114–H115": 1.85, "O116–H117": 2.79, "Si81–N111": 2.67}, "angles_deg": {"H115–F114–Si81": 112, "N111–Si81–F114": 64, "F114–H115–O116": 173, "H117–O116–H115": 59, "O116–H117–N111": 133, "Si81–N111–H117": 106}, "stiff_vibrations_per_cm": [1620, 1644, 1674, 3456, 3567, 3585, 3651, 3835], "bonded_neighbours_Å": {"Si81": "F114 1.61, O57 1.62, O78 1.62, O85 1.62", "N111": "H112 1.01, H113 1.01, H117 1.02", "F114": "Si81 1.61", "H115": "O116 0.97", "O116": "H118 0.96, H115 0.97", "H117": "N111 1.02"}, "bader_charges_e": {"Si81": 3.25, "N111": -1.29, "F114": -0.85, "H115": 0.77, "O116": -1.39, "H117": 0.43}, "gap_eV": {"r²SCAN+rVV10": 5.5, "HSE06-D3(BJ)": 6.42}, "dipole_e_Å": 0.2}, {"state": "the path's end", "is": "a minimum", "energy_eV": -1.93, "lengths_Å": {"Si81–F114": 1.58, "O116–H115": 1.01, "N111–H117": 1.01, "F114–H115": 3.15, "O116–H117": 3.28, "Si81–N111": 4.25}, "stiff_vibrations_per_cm": [1639, 1665, 1689, 2830, 3426, 3538, 3578, 3819], "bonded_neighbours_Å": {"Si81": "F114 1.58, O85 1.61, O57 1.61, O78 1.61", "N111": "H117 1.01, H113 1.01, H112 1.02", "F114": "Si81 1.58", "H115": "O116 1.01", "O116": "H118 0.96, H115 1.01", "H117": "N111 1.01"}, "bader_charges_e": {"Si81": 3.26, "N111": -1.28, "F114": -0.84, "H115": 0.68, "O116": -1.33, "H117": 0.43}, "gap_eV": {"r²SCAN+rVV10": 5.96, "HSE06-D3(BJ)": 6.92}, "dipole_e_Å": 0.08}, {"state": "the surface after the step", "is": "a minimum", "lengths_Å": {"Si81–F114": 1.57}, "bonded_neighbours_Å": {"Si81": "F114 1.57, O85 1.61, O57 1.61, O78 1.61", "F114": "Si81 1.57"}, "bader_charges_e": {"Si81": 3.26, "F114": -0.84}, "gap_eV": {"r²SCAN+rVV10": 6.6, "HSE06-D3(BJ)": 7.65}, "band_edges_from_the_vacuum_eV": {"r²SCAN+rVV10": {"highest_filled": -8.2, "lowest_empty": -1.6}, "HSE06-D3(BJ)": {"highest_filled": -9.14, "lowest_empty": -1.49}}, "dipole_e_Å": -0.09}, {"state": "the first leaving gas", "is": "a molecule of H₂O", "lengths_Å": {"O116–H115": 0.96}, "stiff_vibrations_per_cm": [1635, 3780, 3884], "bonded_neighbours_Å": {"H115": "O116 0.96", "O116": "H118 0.96, H115 0.96"}, "bader_charges_e": {"H115": 0.62, "O116": -1.23}, "homo_lumo_gap_eV": {"r²SCAN+rVV10": 7.2, "HSE06-D3(BJ)": 7.96}}, {"state": "the second leaving gas", "is": "a molecule of NH₃", "lengths_Å": {"N111–H117": 1.01}, "stiff_vibrations_per_cm": [1662, 1662, 3443, 3565, 3565], "bonded_neighbours_Å": {"N111": "H117 1.01, H112 1.01, H113 1.01", "H117": "N111 1.01"}, "bader_charges_e": {"N111": -1.2, "H117": 0.39}, "homo_lumo_gap_eV": {"r²SCAN+rVV10": 6.21, "HSE06-D3(BJ)": 6.76}}]}, "structures": {"about": "Positions in Å of the reacting groups and the atoms that hold them, with the vacuum along +z. The minima and saddles are r²SCAN+rVV10's. The slab is periodic in its plane, so two bonded atoms may be printed a cell apart.", "the path's start": "O57 5.25 11.13 11.63; O78 3.73 13.08 12.43; Si81 5.10 12.28 12.76; O85 6.36 13.28 12.82; N111 4.92 11.56 14.33; H112 4.78 10.55 14.31; H113 5.70 11.76 14.95; F114 4.66 14.73 15.05; H115 3.90 14.19 15.22; O116 2.82 12.87 15.32; H117 3.62 12.29 15.00; H118 2.64 12.61 16.23", "saddle 1": "O57 5.24 11.09 11.67; O78 3.75 13.13 12.38; Si81 5.09 12.31 12.71; O85 6.40 13.22 12.82; N111 4.80 11.59 14.33; H112 4.74 10.57 14.29; H113 5.54 11.84 14.98; F114 4.68 14.33 15.01; H115 3.82 13.87 15.12; O116 2.72 12.83 15.14; H117 3.82 12.05 14.76; H118 2.49 12.65 16.07", "saddle 2": "O57 5.23 11.12 11.65; O78 3.71 13.07 12.41; Si81 5.08 12.31 12.75; O85 6.42 13.16 12.81; N111 4.83 11.30 14.26; H112 4.86 10.28 14.09; H113 5.53 11.55 14.96; F114 4.74 13.73 14.76; H115 3.69 13.44 15.00; O116 2.59 12.90 15.17; H117 3.92 11.57 14.67; H118 2.40 12.86 16.11", "saddle 3": "O57 5.39 11.20 11.86; O78 3.70 13.09 12.50; Si81 5.10 12.39 12.92; O85 6.32 13.45 12.77; N111 3.81 10.41 14.15; H112 3.34 9.59 13.78; H113 4.56 10.05 14.74; F114 5.17 12.39 14.53; H115 3.66 13.18 15.27; O116 2.83 13.48 15.67; H117 3.13 10.86 14.76; H118 3.09 13.92 16.49", "the path's end": "O57 5.26 11.16 11.65; O78 3.69 13.11 12.42; Si81 5.06 12.33 12.74; O85 6.30 13.35 12.82; N111 2.98 11.61 16.37; H112 2.44 11.17 15.62; H113 3.92 11.24 16.29; F114 4.93 11.70 14.18; H115 2.97 13.27 16.08; O116 2.87 14.26 15.86; H117 2.60 11.30 17.25; H118 3.73 14.57 15.56"}, "notes_on_the_results": {"doubts": ["The path's start lies 0.56 eV above the adsorbed complex. No path up to it was converged, so a higher saddle may lie there.", "By the adsorbed complex, N111–H112 parted too. The equation doesn't show that, and the energies include it."]}, "run_times": ["relaxations with the learned potential PET-MAD and D3(BJ) (113 atoms): 50 s on 8 vCPUs (Intel Xeon).", "search for the step's paths with the learned potential PET-MAD and D3(BJ) (118 atoms): 5,596 s on 16 vCPUs (AMD EPYC).", "starts for a second search with the learned potential PET-MAD and D3(BJ) (118 atoms): 278 s on 8 vCPUs (Intel Xeon).", "searches for saddles and their ends with a learned potential, and not DFT (118 atoms): 164 s on one shared H100.", "single points on a second search's paths with the learned potential PET-MAD and D3(BJ) (118 atoms): 205 s on 4 vCPUs (AMD EPYC).", "search for the lowest product with the learned potential PET-MAD and D3(BJ), 2 runs (115 to 118 atoms): 244 to 247 s each on 16 vCPUs (Intel Xeon).", "first guesses at the step's saddles with the learned potential PET-MAD and D3(BJ) (115 atoms): 367 s on 16 vCPUs (AMD EPYC).", "relaxations with a learned potential, and not DFT (111 atoms): 29 s on one shared H100.", "checks of the proposed structures with the learned potential PET-MAD and D3(BJ) (115 atoms): 43 s on 8 vCPUs (AMD EPYC).", "search for adsorbed complexes with the learned potential PET-MAD and D3(BJ), 3 runs (118 atoms): 655 to 931 s each on 16 vCPUs (AMD EPYC, Intel Xeon).", "single points of a molecule or a capped cluster in HSE06-D3(BJ), ωB97M-V, r²SCAN+rVV10, in a triple-zeta basis, in PySCF, 12 runs (2 to 15 atoms): 9 to 128 s each on 8 vCPUs (AMD EPYC, Intel Xeon).", "CCSD(T) of a molecule or a capped cluster in a triple-zeta basis, with MP2 in a quadruple-zeta one, in PySCF, 6 runs (2 to 10 atoms): 6 to 46 s each on 8 vCPUs (AMD EPYC, Intel Xeon).", "CCSD(T) of a molecule or a capped cluster in a triple-zeta basis, with MP2 in a quadruple-zeta one, in PySCF, 6 runs (15 atoms): 133 to 309 s each on 16 vCPUs (AMD EPYC, Intel Xeon)."]}